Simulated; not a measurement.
{"formula": "LaZrTiIr2", "space_group": "I-4m2", "property": "optical response and colour of a metal", "method": {"name": "r²SCAN", "program": "dft", "known_error": "In our tests on 21 metals, its reflectance near 633 nm missed the measured one by 4 percentage points in the median, but by 19 to 28 in copper, TiN and AuAl₂, and in an earlier test by 38 in VN."}, "notes": ["The spectrum is that of independent particles, without local fields or spin–orbit coupling. The free electrons' damping isn't calculated, but taken as 0.1 eV. The transitions between bands are smeared by 0.1 eV, and their lifetimes, which would smooth peaks and dips, are left out.", "A reflectance is a flat surface's at normal incidence, and the colour is that of its mirror reflection in daylight. They and ε are means over polarisations. The film is free-standing and has that mean ε, and the sunlight is AM1.5G. The sphere is far smaller than the wavelength, and a value for a range is a mean over photon energy. The dip is the lowest clear local minimum from 390 to 750 nm, and its place is only rough.", "r²SCAN misplaces the f levels of La, so the transitions from or to them are unreliable.", "The lowest plasmon is taken as the first energy at which ε₁ rises through zero with an ε₂ under 2, or under 5 if that zero is sharp. The strongest peak of energy loss can lie far higher. Over 8 eV ε₁ often grazes zero, so the plasmon can be many eV wide, and another zero could have counted. Its energy hasn't been tested against measurement."], "values": {"unscreened_plasma_energy_of_free_electrons_eV": 3.33, "least_unscreened_plasma_energy_over_polarisations_eV": 2.82, "polarisation_of_plasmon_and_onset": "across c", "lowest_plasmon_eV": 12.47, "interband_onset_eV": null, "reflectance_percent": {"450 nm": 43, "550 nm": 48, "633 nm": 54, "650 nm": 55}, "permittivity_at_633_nm": {"ε1": -3.2, "ε2": 20}, "dip_in_reflectance": {"wavelength_nm": 460, "reflectance_percent": 42}, "interband_ε2": {"0.5 eV": 52, "0.75 eV": 28, "1 eV": 23, "1.25 eV": 23, "1.5 eV": 27, "2 eV": 18, "3 eV": 14, "5 eV": 14}, "plasmonic_quality_−ε1/ε2_at_633_nm": 0.16, "colour_CIELAB": {"L*": 75, "a*": 2, "b*": 6, "C*": 6}, "sunlight_absorbed_by_an_opaque_piece_percent": 46, "daylight_through_a_10_nm_film_percent": 28, "width_of_hyperbolic_range_eV": 0.0, "absorption_of_a_small_sphere_in_water_um2_per_um3": {"400 to 700 nm": 14, "700 to 1350 nm": 5.5}, "mean_interband_ε2_from_800_to_2500_nm": 28}, "structure": {"cell": {"a": 4.434, "c": 10.921}, "sites": [["La", "2a", 0, 0, 0], ["Zr", "2c", 0, 0.5, 0.25], ["Ti", "2d", 0, 0.5, 0.75], ["Ir", "4e", 0, 0, 0.379]], "relaxed_in": "r²SCAN", "starting_structure": "a calculated one from the Alexandria database"}, "ground_state": {"method": "r²SCAN", "program": "dft", "energy_above_hull_meV_per_atom": 23, "magnetic_order": "none"}, "notes_on_the_results": {"notes": ["The free electrons' plasma energy is 3.33 eV (3.6 across c and 2.8 along c). The plasmon is given for light polarised across c, where the crystal conducts best. That polarisation's ε₁ first rises through zero at 1.26 eV, but with an ε₂ of 19 that is too damped to count as a plasmon. The lowest zero that is sharp, or has little loss, is the plasmon at 12.47 eV.", "Up to 8 eV, the mean ε₂ of the transitions between bands has a local peak of 17 at 3.3 eV. For light polarised across c, the ε₂ of the transitions between bands is already over 1 at 0.3 eV, the lowest energy that is looked at, so no onset is given. A clear window, in which it stays under 1 just above the plasmon, is looked for only where the plasmon lies under 5 eV.", "At 633 nm, by axis, ε is 1.1 + 14i across c and −12 + 31i along c. Depending on the polarisation, it reflects 47% across c and 68% along c, a contrast of 21 points.", "The absorption of a small sphere of it in water has no strong, clear peak between 0.5 and 5 eV, but rises to 39 μm² per μm³ by 5 eV. The sphere's plasmon needs ε₁ near −3.5 and a small ε₂.", "From 1.75 eV to 2.73 eV, ε₁ is negative for one polarisation and positive for another, and that is the widest of several such stretches. But to count as hyperbolic it has to be larger in size than ε₂ in both, and no such range is 0.05 eV wide. Within that stretch it comes nearest at 2.16 eV, where ε is 4.3 + 13i across c and −6.2 + 19i along c."]}, "run_times": {"this_property": ["r²SCAN single point with independent-particle optics (5 atoms, 576 k-points, 100 bands, k·p interpolation between the k-points): 57 s on 4 vCPUs (AMD EPYC)."]}}